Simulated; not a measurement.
{"formula": "Cu2GaAlSe4", "space_group": "I-42m", "property": "point defect", "of": {"defect": "Mg on Ga's site"}, "method": {"name": "HSE06 supercell at one k-point, with the atoms held where r²SCAN left them after a search in PBEsol, and corrected for its size", "program": "VASP 6.6.1, with our DFT code for the band gap and the permittivities, our DFT code for the step to the valence-band top, and pydefect 0.10.1 for the correction", "known_error": "Only two deep acceptors' levels were checked, which were 0.06 and 0.13 eV deeper than measured. Any check of this hybrid's levels against measurement, here or in the notes, used r²SCAN's step from the supercell's highest filled level to the valence-band top. None was repeated with the hybrid's own step, which is used here. That step is calculated in our DFT code, and is taken to be the same in VASP."}, "notes": ["Charges from +1 to −1 were calculated, in a supercell of 48 atoms whose images lie 10.4 Å apart. There, at one mean-value k-point, away from Γ, VASP relaxed eight defect structures with PBEsol, and then, with r²SCAN, the best at each charge that the defect held. A relaxation stops, often at its first step in the second functional, once it is predicted to gain under 4 meV more in the first or 8 meV in the second, and that gain is counted. One that runs out of steps may have up to 50 meV left. The size correction (after Kumagai and Oba) uses a static permittivity of 9.9 to 10.7 by axis.", "Only the nearest neighbours are listed, so longer bonds may be left out.", "The remaining notes are on the crystal's structure and ground state.", "r²SCAN puts Cu's and Ag's filled d levels too high, so such a compound's gap is typically 0.6 to 1.1 eV too narrow, and can close."], "caution": "Some of these results are doubtful; see the notes after them.", "structure": {"cell": {"a": 5.542, "c": 11.294}, "sites": [["Cu", "4d", 0, 0.5, 0.25], ["Ga", "2a", 0, 0, 0], ["Al", "2b", 0, 0, 0.5], ["Se", "8i", 0.2481, 0.2481, 0.3728]], "relaxed_in": "r²SCAN", "starting_structure": "a calculated one from the Alexandria database"}, "values": {"host_band_gap_eV": 1.37, "stable_charges": [0, -1], "transition_levels": [{"charges": "0/-1", "above_valence_band_eV": null, "below_conduction_band_eV": null}]}, "ground_state": {"method": "r²SCAN", "program": "our DFT code", "energy_above_hull_meV_per_atom": 13, "magnetic_order": "none"}, "notes_on_the_results": {"notes": ["VASP then ran HSE06 on two of the defect's structures and on the perfect cell, with the atoms held. Those are the states that were stable in r²SCAN or might become so, and the hybrid hasn't tested any other charge. The valence-band top is the perfect cell's highest level, moved by HSE06's own step from its k-point to the true top, and the gap of 1.4 eV is HSE06's by our DFT code. The step from the perfect cell's highest filled level to the valence-band top is 0.32 eV, by two HSE06 runs in our DFT code on r²SCAN's structures: the perfect supercell at its one k-point, and the crystal's own cell on a k-mesh. Having only one k-point shifts that level, usually downwards through the exact exchange, and counting the step from it cancels that error.", "A carrier that is widely spread in r²SCAN isn't shown to be localised in the hybrid. In so small a cell its exchange with itself and the size correction then make its level too deep, so that isn't settled. In our tests such acceptors came out 0.15 to 0.35 eV deeper than measured.", "As the Fermi level rises through the gap, the defect's charge goes from 0 to −1. (0/−1) isn't settled, and came out 0.05 eV above the valence-band top and 1.31 eV below the conduction-band bottom. No positive state was found to be stable in the gap.", "Counting from the valence-band top, the study from r²SCAN's energies, in the same gap, has (0/−1) not settled.", "At a charge of −1, it has 4 Se at 2.54 Å, where Ga had 4 Se at 2.44 Å. At a charge of 0, with one unpaired electron and 75% of the atoms' spin on four Cu and four Se, it has 4 Se at 2.54 Å, where Ga had 4 Se at 2.44 Å.", "The remaining notes are on the crystal's structure and ground state.", "Another structure of this formula, one from the Materials Project in space group I-4, lies 12 meV per atom below the crystal."]}, "run_times": {"this_property": ["Our DFT code, r²SCAN single point (8 atoms, 75 k-points): 7 s on 4 vCPUs (AMD EPYC).", "Our DFT code, HSE06 single point with band energies (8 atoms, 5×5×5 k-mesh, bands at 1 k-point): 75 s on 16 vCPUs (AMD EPYC).", "Our DFT code, r²SCAN single point with band energies (8 atoms, 147 k-points, bands at 4 k-points): 8 s on 4 vCPUs (AMD EPYC).", "Our DFT code, r²SCAN DFPT Γ-point phonons, permittivity and Born charges with their ground state (8 atoms, 245 k-points, further k-points of its own for the field's response): 2.5 min on 16 vCPUs (Intel Xeon).", "pydefect, finite-size charge corrections, 13 runs: 2 to 3 s each on 4 vCPUs, summing to 27 s.", "Our DFT code, HSE06 single point of the perfect supercell for the step to the valence-band top (48 atoms, 1 k-point): 23 s on 16 vCPUs (Intel Xeon).", "Our DFT code, HSE06 single point with band edges for the step to the valence-band top (8 atoms, 125 k-points): 22 s on 16 vCPUs (Intel Xeon).", "Its runs, timed or not, include those on the perfect crystal, and the semilocal search for the defect's structures."]}}